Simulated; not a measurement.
{"material": "ZrNi on Si(111)", "family": "metallic compounds on silicon and germanium", "design": {"semiconductor": "Si", "face": "(111)", "contact": "ZrNi"}, "name": "ZrNi on Si(111)", "semiconductor": "Si", "semiconductor_face": "(111)", "contact": "ZrNi", "contact_structure": "relaxed from COD 2310219", "contact_space_group": "Cmcm", "spin": "none, so any magnetic order is left out", "terminating_element": null, "segregated_element": null, "method": "Periodic cells of alternating semiconductor and contact, each with two interfaces and its own orientation of the contact, which takes the strain. The learned potential PET-MAD chose each cell's endings and arrangement. Our DFT code then relaxed all but the semiconductor's middle in r²SCAN (PAW, 480 eV). A barrier joins r²SCAN's Fermi level to the bulk's HSE06 band edges through the electrostatic potential in that middle, with spin–orbit coupling in the valence edge. It and the interface energy are means of the cell's two interfaces. The interface energy is against the bulk semiconductor and the strained contact, whose strain energy is the learned potential's, at the chemical potentials given, which are in the middle of any range that is left free, and against the pure element for any added atoms. That with no reservoir has each cell at the potentials that favour it least, of those that the two crystals allow. A relaxation has settled once its forces are under 0.12 eV/Å and the next step promises under 0.03 eV, or once they are under 0.35 eV/Å and two steps have gained under 0.03 eV.", "check_against_measurements": {"summary": "This method failed its comparison with measurements on such contacts. Against published barriers of 12 compound contacts on Si and Ge, half of them sputtered nitrides and most with one reading, it was 0.30 eV off (root mean square). The difference between two contacts was 0.36 eV off, which is worse than the 0.26 eV of predicting none, and had the right sign in only 7 of 18 pairs that differ by 0.2 eV or more. Three of the nitrides, including the worst miss, had an amorphous layer at the interface, which the calculation lacks, but it fails without them too. SiGe and interface energies are unchecked. So these values are this method's, and aren't known to be a real contact's.", "properties": {}}, "notes": ["every interface is clean and at 0 K; the search lets the outer 3 to 4 Å of each crystal mix, which for a reactive metal can take up most or all of the contact, as that may be only 11 Å thick", "the search is short and can miss the lowest arrangement, and the barriers have no image lowering or band bending", "the k-mesh is shifted to leave out the zone's centre, so states at a band's very edge aren't sampled; a negative barrier means that the Fermi level lies in the band, and its size is rough", "VASP supplied the band edges' small steps from the k-mesh to the true extrema, and the spin–orbit shift"], "caution": "Some of these results are doubtful; see the notes after them.", "electron_barrier_eV": 0.3, "hole_barrier_eV": 0.82, "hse06_band_gap_eV": 1.12, "interface_energy_J_per_m2": -0.6, "interface_energy_with_no_reservoir_J_per_m2": -0.5, "values_are": "means over the cells", "cells_without_a_result": 0, "barrier_standard_error_eV": 0.09, "barrier_standard_error_is": "from these cells' scatter", "chemical_potentials_against_the_elements_eV": {"Si": 0.0, "Zr": -0.46, "Ni": -0.46}, "cells": [{"contact_face": "(130)", "contact_strains_percent": [-4.7, -5.0], "area_angstrom2": 51.3, "formula": "Ni21Si62Zr19", "electron_barrier_eV": 0.09, "hole_barrier_eV": 1.03, "interface_energy_J_per_m2": -0.96, "rough_electron_barriers_at_the_semiconductors_upper_and_lower_faces_from_the_field_in_its_middle_eV": [0.29, -0.12], "k_mesh": [4, 4, 1], "largest_force_eV_per_angstrom": 0.056, "relaxation_settled": true, "thickest_mixed_layer_angstrom": 3.0, "contact_atoms": 40, "contact_atoms_over_3.6_angstrom_from_the_semiconductors": 15, "structure_from_the_learned_potential": {"lattice_angstrom": [[7.693, 0.0, 0.0], [-3.846, 6.662, 0.0], [0.661, -2.579, 34.697]], "species": ["Ni", "Ni", "Zr", "Zr", "Zr", "Zr", "Ni", "Si", "Si", "Si", "Si", "Ni", "Ni", "Ni", "Ni", "Si", "Si", "Si", "Si", "Zr", "Si", "Si", "Si", "Si", "Si", "Si", "Si", "Si", "Si", "Si", "Si", "Si", "Si", "Si", "Si", "Si", "Si", "Si", "Si", "Si", "Si", "Si", "Si", "Si", "Si", "Si", "Si", "Si", "Si", "Si", "Si", "Si", "Si", "Si", "Si", "Si", "Si", "Si", "Si", "Si", "Si", "Si", "Si", "Si", "Si", "Si", "Si", "Si", "Zr", "Zr", "Si", "Si", "Ni", "Ni", "Si", "Si", "Si", "Si", "Ni", "Ni", "Zr", "Zr", "Zr", "Zr", "Ni", "Ni", "Ni", "Ni", "Zr", "Zr", "Zr", "Zr", "Ni", "Ni", "Ni", "Ni", "Zr", "Zr", "Zr", "Zr", "Ni", "Ni"], "cartesian_positions_angstrom": [[1.768, 5.636, -14.762], [-0.251, 2.285, -14.69], [5.176, 3.427, -14.183], [3.542, 0.422, -14.141], [2.045, 3.176, -13.813], [-3.694, 6.588, -13.804], [-0.257, 4.566, -13.654], [1.711, 5.589, -12.425], [-0.182, 2.356, -12.295], [-1.85, 5.426, -12.105], [3.854, 2.248, -11.972], [1.879, 1.086, -11.694], [3.735, 4.505, -11.622], [5.739, 1.068, -11.564], [0.054, 4.424, -11.263], [0.072, 0.084, -10.787], [1.885, 3.15, -10.7], [3.709, 0.064, -10.714], [5.718, 3.318, -10.666], [1.944, 5.544, -9.506], [5.768, 3.325, -8.321], [0.087, 0.057, -8.297], [1.95, 3.241, -8.251], [3.796, 0.049, -8.258], [-0.004, 4.428, -7.492], [5.784, 1.128, -7.478], [3.875, 4.445, -7.48], [1.937, 1.103, -7.416], [1.923, 1.11, -5.104], [0.0, 4.442, -5.104], [5.77, 1.11, -5.104], [3.846, 4.442, -5.104], [3.846, 2.221, -4.318], [1.923, 5.552, -4.318], [0.0, 2.221, -4.318], [-1.923, 5.552, -4.318], [3.846, 2.221, -1.963], [1.923, 5.552, -1.963], [0.0, 2.221, -1.963], [-1.923, 5.552, -1.963], [-1.923, 3.331, -1.178], [-3.846, 6.662, -1.178], [1.923, 3.331, -1.178], [0.0, 6.662, -1.178], [-1.923, 3.331, 1.178], [-3.846, 6.662, 1.178], [1.923, 3.331, 1.178], [0.0, 6.662, 1.178], [0.0, 4.442, 1.963], [1.923, 1.11, 1.963], [3.846, 4.442, 1.963], [5.77, 1.11, 1.963], [0.0, 4.442, 4.318], [1.923, 1.11, 4.318], [3.846, 4.442, 4.318], [5.77, 1.11, 4.318], [1.923, 5.552, 5.104], [3.846, 2.221, 5.104], [-1.923, 5.552, 5.104], [0.0, 2.221, 5.104], [1.91, 5.561, 7.382], [-0.02, 2.233, 7.386], [3.887, 2.195, 7.547], [-1.881, 5.53, 7.547], [1.772, 3.419, 8.243], [7.541, 0.088, 8.244], [0.127, 6.586, 8.454], [-1.809, 3.263, 8.447], [1.962, 1.09, 9.696], [3.875, 4.428, 9.714], [0.635, 4.086, 10.283], [6.393, 0.737, 10.284], [0.374, 6.446, 10.746], [-1.559, 3.121, 10.731], [-1.71, 5.431, 11.214], [4.06, 2.096, 11.214], [0.289, 2.053, 11.609], [2.225, 5.376, 11.67], [-3.579, 6.513, 11.951], [2.186, 3.173, 11.951], [0.016, 4.452, 13.105], [5.769, 1.09, 13.108], [2.633, 0.702, 13.233], [4.575, 4.02, 13.238], [0.464, 1.952, 13.811], [2.459, 5.24, 13.894], [4.307, 1.941, 15.1], [-1.46, 5.297, 15.091], [-3.656, 6.641, 15.434], [2.042, 3.168, 15.434], [-1.131, 2.886, 15.919], [0.825, 6.176, 15.912], [2.47, 0.786, 16.369], [4.242, 4.215, 16.156], [6.272, 0.853, 17.606], [0.504, 4.122, 17.621], [-1.801, 5.332, 17.999], [4.084, 2.232, 17.98], [0.864, 1.699, 18.347], [2.736, 5.099, 18.297], [0.409, 6.419, 18.714], [-1.316, 2.994, 19.045]]}, "structure_relaxed_in_r2scan": {"lattice_angstrom": [[7.693, 0.0, 0.0], [-3.846, 6.662, 0.0], [0.679, -2.616, 34.708]], "species": ["Ni", "Ni", "Zr", "Zr", "Zr", "Zr", "Ni", "Si", "Si", "Si", "Si", "Ni", "Ni", "Ni", "Ni", "Si", "Si", "Si", "Si", "Zr", "Si", "Si", "Si", "Si", "Si", "Si", "Si", "Si", "Si", "Si", "Si", "Si", "Si", "Si", "Si", "Si", "Si", "Si", "Si", "Si", "Si", "Si", "Si", "Si", "Si", "Si", "Si", "Si", "Si", "Si", "Si", "Si", "Si", "Si", "Si", "Si", "Si", "Si", "Si", "Si", "Si", "Si", "Si", "Si", "Si", "Si", "Si", "Si", "Zr", "Zr", "Si", "Si", "Ni", "Ni", "Si", "Si", "Si", "Si", "Ni", "Ni", "Zr", "Zr", "Zr", "Zr", "Ni", "Ni", "Ni", "Ni", "Zr", "Zr", "Zr", "Zr", "Ni", "Ni", "Ni", "Ni", "Zr", "Zr", "Zr", "Zr", "Ni", "Ni"], "cartesian_positions_angstrom": [[1.734, 5.683, -14.795], [-0.227, 2.286, -14.64], [5.183, 3.466, -14.231], [3.494, 0.439, -14.199], [2.06, 3.216, -13.819], [-3.706, 6.554, -13.799], [-0.258, 4.596, -13.68], [1.694, 5.595, -12.472], [-0.14, 2.325, -12.282], [-1.849, 5.441, -12.128], [3.867, 2.245, -12.028], [1.896, 1.087, -11.629], [3.719, 4.507, -11.597], [5.742, 1.054, -11.589], [0.052, 4.415, -11.293], [0.057, 0.085, -10.808], [1.881, 3.16, -10.738], [3.737, 0.04, -10.772], [5.733, 3.309, -10.697], [1.927, 5.516, -9.493], [5.762, 3.312, -8.342], [0.09, 0.044, -8.286], [1.966, 3.234, -8.219], [3.804, 0.036, -8.245], [-0.02, 4.409, -7.486], [5.787, 1.128, -7.47], [3.88, 4.443, -7.46], [1.935, 1.096, -7.418], [1.923, 1.11, -5.104], [0.0, 4.442, -5.104], [5.77, 1.11, -5.104], [3.846, 4.442, -5.104], [3.846, 2.221, -4.318], [1.923, 5.552, -4.318], [0.0, 2.221, -4.318], [-1.923, 5.552, -4.318], [3.846, 2.221, -1.963], [1.923, 5.552, -1.963], [0.0, 2.221, -1.963], [-1.923, 5.552, -1.963], [-1.923, 3.331, -1.178], [-3.846, 6.662, -1.178], [1.923, 3.331, -1.178], [0.0, 6.662, -1.178], [-1.923, 3.331, 1.178], [-3.846, 6.662, 1.178], [1.923, 3.331, 1.178], [0.0, 6.662, 1.178], [0.0, 4.442, 1.963], [1.923, 1.11, 1.963], [3.846, 4.442, 1.963], [5.77, 1.11, 1.963], [0.0, 4.442, 4.318], [1.923, 1.11, 4.318], [3.846, 4.442, 4.318], [5.77, 1.11, 4.318], [1.923, 5.552, 5.104], [3.846, 2.221, 5.104], [-1.923, 5.552, 5.104], [0.0, 2.221, 5.104], [1.916, 5.552, 7.378], [-0.009, 2.225, 7.381], [3.901, 2.182, 7.565], [-1.865, 5.519, 7.566], [1.762, 3.422, 8.198], [7.531, 0.091, 8.192], [0.145, 6.574, 8.458], [-1.792, 3.251, 8.441], [1.968, 1.079, 9.677], [3.884, 4.42, 9.689], [0.591, 4.113, 10.226], [6.352, 0.755, 10.226], [0.371, 6.445, 10.753], [-1.569, 3.123, 10.729], [-1.724, 5.442, 11.192], [4.041, 2.098, 11.188], [0.282, 2.054, 11.533], [2.235, 5.368, 11.594], [-3.585, 6.52, 12.033], [2.173, 3.17, 12.028], [0.043, 4.455, 13.069], [5.776, 1.061, 13.072], [2.636, 0.702, 13.198], [4.589, 4.006, 13.178], [0.446, 1.963, 13.746], [2.477, 5.225, 13.834], [4.352, 1.918, 15.097], [-1.433, 5.266, 15.072], [-3.648, 6.644, 15.383], [2.044, 3.154, 15.396], [-1.114, 2.882, 15.912], [0.857, 6.135, 15.903], [2.502, 0.76, 16.297], [4.241, 4.22, 16.084], [6.267, 0.853, 17.566], [0.531, 4.094, 17.632], [-1.79, 5.326, 18.032], [4.07, 2.219, 18.01], [0.873, 1.656, 18.329], [2.769, 5.111, 18.252], [0.436, 6.402, 18.695], [-1.295, 2.962, 18.999]]}}, {"contact_face": "(021)", "contact_strains_percent": [5.7, -4.0], "area_angstrom2": 64.1, "formula": "Ni30Si74Zr28", "electron_barrier_eV": 0.42, "hole_barrier_eV": 0.7, "interface_energy_J_per_m2": -0.43, "rough_electron_barriers_at_the_semiconductors_upper_and_lower_faces_from_the_field_in_its_middle_eV": [0.5, 0.34], "depth_of_the_deepest_atom_whose_bonding_differs_from_the_bulks_angstrom": 4.0, "k_mesh": [4, 4, 1], "largest_force_eV_per_angstrom": 0.113, "relaxation_settled": true, "thickest_mixed_layer_angstrom": 2.8, "contact_atoms": 58, "contact_atoms_over_3.6_angstrom_from_the_semiconductors": 28, "structure_from_the_learned_potential": {"lattice_angstrom": [[0.0, 6.662, 0.0], [-9.616, -3.331, 0.0], [-1.805, 0.301, 36.676]], "species": ["Ni", "Ni", "Ni", "Zr", "Zr", "Zr", "Zr", "Zr", "Zr", "Ni", "Ni", "Si", "Si", "Ni", "Ni", "Si", "Ni", "Si", "Si", "Zr", "Ni", "Zr", "Si", "Si", "Si", "Si", "Si", "Si", "Si", "Si", "Si", "Si", "Si", "Si", "Si", "Si", "Si", "Si", "Si", "Si", "Si", "Si", "Si", "Si", "Si", "Si", "Si", "Si", "Si", "Si", "Si", "Si", "Si", "Si", "Si", "Si", "Si", "Si", "Si", "Si", "Si", "Si", "Si", "Si", "Si", "Si", "Si", "Si", "Si", "Si", "Si", "Si", "Si", "Si", "Si", "Si", "Si", "Si", "Si", "Si", "Si", "Si", "Zr", "Si", "Si", "Zr", "Si", "Ni", "Si", "Si", "Si", "Ni", "Si", "Ni", "Si", "Ni", "Ni", "Ni", "Si", "Zr", "Zr", "Zr", "Zr", "Zr", "Zr", "Ni", "Ni", "Ni", "Ni", "Ni", "Ni", "Zr", "Zr", "Zr", "Zr", "Zr", "Zr", "Ni", "Ni", "Ni", "Ni", "Ni", "Ni", "Zr", "Zr", "Zr", "Zr", "Zr", "Zr", "Ni", "Ni", "Ni"], "cartesian_positions_angstrom": [[-7.034, -0.798, -14.331], [-0.64, 1.456, -14.337], [-3.913, 0.295, -14.082], [-8.221, 3.665, -13.198], [-5.078, 4.728, -13.008], [-9.064, 0.433, -13.065], [-1.724, 5.974, -12.95], [-2.66, 2.569, -12.967], [-5.963, 1.381, -12.793], [-0.393, 1.712, -11.84], [-7.302, -1.002, -11.803], [-3.913, 0.206, -11.611], [-4.433, 3.084, -10.911], [-6.724, 3.104, -10.768], [-9.392, 2.426, -10.795], [-1.152, 3.848, -10.845], [-3.171, 4.894, -10.797], [-7.625, 0.954, -10.501], [-8.513, -2.204, -10.346], [-1.97, 1.118, -10.038], [-5.014, 1.309, -9.758], [-5.787, -1.146, -9.73], [-5.834, 3.168, -8.446], [-1.926, 3.416, -8.451], [-9.588, 3.213, -8.423], [-3.778, 0.037, -8.202], [-7.788, 0.008, -8.199], [-3.902, 4.396, -7.558], [-7.717, -2.284, -7.499], [-5.809, 1.048, -7.443], [-0.075, 4.418, -7.424], [-1.821, 1.135, -7.409], [-7.693, -2.221, -5.104], [-3.846, 4.442, -5.104], [-5.77, 1.11, -5.104], [0.0, 4.442, -5.104], [-1.923, 1.11, -5.104], [-5.77, -1.11, -4.318], [-1.923, 5.552, -4.318], [-3.846, 2.221, -4.318], [-7.693, 2.221, -4.318], [0.0, 2.221, -4.318], [-5.77, -1.11, -1.963], [-1.923, 5.552, -1.963], [-3.846, 2.221, -1.963], [-7.693, 2.221, -1.963], [0.0, 2.221, -1.963], [-3.846, 0.0, -1.178], [0.0, 6.662, -1.178], [-1.923, 3.331, -1.178], [-5.77, 3.331, -1.178], [-7.693, 0.0, -1.178], [-3.846, 0.0, 1.178], [0.0, 6.662, 1.178], [-1.923, 3.331, 1.178], [-5.77, 3.331, 1.178], [-7.693, 0.0, 1.178], [-1.923, 1.11, 1.963], [-7.693, -2.221, 1.963], [0.0, 4.442, 1.963], [-3.846, 4.442, 1.963], [-5.77, 1.11, 1.963], [-1.923, 1.11, 4.318], [-7.693, -2.221, 4.318], [0.0, 4.442, 4.318], [-3.846, 4.442, 4.318], [-5.77, 1.11, 4.318], [0.0, 2.221, 5.104], [-5.77, -1.11, 5.104], [-7.693, 2.221, 5.104], [-1.923, 5.552, 5.104], [-3.846, 2.221, 5.104], [-7.758, 2.232, 7.443], [-3.833, 2.233, 7.452], [-5.87, -1.094, 7.477], [-0.061, 2.194, 7.478], [-2.01, 5.515, 7.468], [-5.796, 3.324, 8.148], [-7.794, 0.035, 8.269], [-3.951, -0.017, 8.239], [-0.081, 6.618, 8.277], [-1.883, 3.351, 8.42], [-2.878, 1.364, 10.289], [-8.601, 0.266, 10.601], [-5.166, 2.96, 10.366], [-5.921, 0.177, 10.476], [-0.228, 5.866, 10.524], [-1.218, 3.642, 10.655], [-3.233, 3.745, 11.726], [-0.68, 1.578, 11.857], [-6.882, 2.391, 11.847], [-5.369, 4.542, 12.082], [-7.531, -1.396, 12.192], [-1.726, 5.815, 12.199], [-3.928, -0.287, 12.185], [-8.823, 3.382, 12.421], [-8.205, 0.89, 12.893], [-4.67, 2.122, 12.669], [-1.102, 3.706, 13.06], [-5.884, 0.097, 14.085], [-2.561, 1.254, 14.031], [-9.003, -1.152, 14.524], [-3.498, 4.578, 14.36], [-6.657, 3.353, 14.414], [-0.233, 5.618, 14.705], [-4.543, 2.315, 15.432], [-1.544, 3.385, 15.563], [-7.769, 1.185, 15.61], [-0.929, 0.976, 16.22], [-3.886, -0.067, 16.117], [-7.006, -1.174, 16.164], [-1.93, 5.469, 17.442], [-5.044, 4.399, 17.32], [-8.28, 3.371, 17.352], [-9.156, -0.105, 17.548], [-2.823, 2.076, 17.507], [-5.946, 1.022, 17.437], [-0.734, 1.015, 18.75], [-3.987, -0.123, 18.774], [-6.985, -1.149, 18.733], [0.063, 5.274, 19.242], [-3.281, 4.104, 19.283], [-6.356, 3.053, 19.248], [-1.132, 3.094, 20.428], [-4.355, 1.923, 20.519], [-7.493, 0.851, 20.482], [-8.401, -2.524, 20.589], [-2.013, -0.365, 20.669], [-5.234, -1.484, 20.756], [0.187, 5.298, 21.801], [-3.16, 4.169, 21.833], [-6.458, 2.959, 21.868]]}, "structure_relaxed_in_r2scan": {"lattice_angstrom": [[0.0, 6.662, 0.0], [-9.616, -3.331, 0.0], [-1.728, 0.321, 36.678]], "species": ["Ni", "Ni", "Ni", "Zr", "Zr", "Zr", "Zr", "Zr", "Zr", "Ni", "Ni", "Si", "Si", "Ni", "Ni", "Si", "Ni", "Si", "Si", "Zr", "Ni", "Zr", "Si", "Si", "Si", "Si", "Si", "Si", "Si", "Si", "Si", "Si", "Si", "Si", "Si", "Si", "Si", "Si", "Si", "Si", "Si", "Si", "Si", "Si", "Si", "Si", "Si", "Si", "Si", "Si", "Si", "Si", "Si", "Si", "Si", "Si", "Si", "Si", "Si", "Si", "Si", "Si", "Si", "Si", "Si", "Si", "Si", "Si", "Si", "Si", "Si", "Si", "Si", "Si", "Si", "Si", "Si", "Si", "Si", "Si", "Si", "Si", "Zr", "Si", "Si", "Zr", "Si", "Ni", "Si", "Si", "Si", "Ni", "Si", "Ni", "Si", "Ni", "Ni", "Ni", "Si", "Zr", "Zr", "Zr", "Zr", "Zr", "Zr", "Ni", "Ni", "Ni", "Ni", "Ni", "Ni", "Zr", "Zr", "Zr", "Zr", "Zr", "Zr", "Ni", "Ni", "Ni", "Ni", "Ni", "Ni", "Zr", "Zr", "Zr", "Zr", "Zr", "Zr", "Ni", "Ni", "Ni"], "cartesian_positions_angstrom": [[-7.087, -0.796, -14.348], [-0.666, 1.452, -14.354], [-3.932, 0.303, -14.126], [-8.221, 3.644, -13.196], [-5.126, 4.721, -13.028], [-9.094, 0.408, -13.019], [-1.735, 5.986, -12.991], [-2.697, 2.594, -13.004], [-5.986, 1.356, -12.814], [-0.412, 1.684, -11.879], [-7.316, -1.007, -11.798], [-3.934, 0.227, -11.644], [-4.453, 3.104, -10.933], [-6.77, 3.114, -10.816], [-9.35, 2.31, -10.837], [-1.239, 3.827, -10.819], [-3.202, 4.915, -10.906], [-7.553, 0.939, -10.469], [-8.57, -2.248, -10.344], [-1.949, 1.052, -10.077], [-5.022, 1.342, -9.768], [-5.74, -1.127, -9.784], [-5.828, 3.186, -8.444], [-1.923, 3.388, -8.424], [-9.567, 3.245, -8.415], [-3.768, 0.057, -8.188], [-7.789, 0.002, -8.178], [-3.89, 4.4, -7.542], [-7.712, -2.276, -7.48], [-5.807, 1.056, -7.445], [-0.071, 4.419, -7.428], [-1.8, 1.15, -7.403], [-7.693, -2.221, -5.104], [-3.846, 4.442, -5.104], [-5.77, 1.11, -5.104], [0.0, 4.442, -5.104], [-1.923, 1.11, -5.104], [-5.77, -1.11, -4.318], [-1.923, 5.552, -4.318], [-3.846, 2.221, -4.318], [-7.693, 2.221, -4.318], [0.0, 2.221, -4.318], [-5.77, -1.11, -1.963], [-1.923, 5.552, -1.963], [-3.846, 2.221, -1.963], [-7.693, 2.221, -1.963], [0.0, 2.221, -1.963], [-3.846, 0.0, -1.178], [0.0, 6.662, -1.178], [-1.923, 3.331, -1.178], [-5.77, 3.331, -1.178], [-7.693, 0.0, -1.178], [-3.846, 0.0, 1.178], [0.0, 6.662, 1.178], [-1.923, 3.331, 1.178], [-5.77, 3.331, 1.178], [-7.693, 0.0, 1.178], [-1.923, 1.11, 1.963], [-7.693, -2.221, 1.963], [0.0, 4.442, 1.963], [-3.846, 4.442, 1.963], [-5.77, 1.11, 1.963], [-1.923, 1.11, 4.318], [-7.693, -2.221, 4.318], [0.0, 4.442, 4.318], [-3.846, 4.442, 4.318], [-5.77, 1.11, 4.318], [0.0, 2.221, 5.104], [-5.77, -1.11, 5.104], [-7.693, 2.221, 5.104], [-1.923, 5.552, 5.104], [-3.846, 2.221, 5.104], [-7.762, 2.231, 7.445], [-3.837, 2.237, 7.447], [-5.864, -1.088, 7.468], [-0.082, 2.194, 7.473], [-2.01, 5.518, 7.469], [-5.794, 3.33, 8.148], [-7.808, 0.02, 8.246], [-3.945, -0.004, 8.254], [-0.087, 6.617, 8.293], [-1.893, 3.352, 8.427], [-2.903, 1.369, 10.316], [-8.589, 0.193, 10.58], [-5.173, 2.934, 10.367], [-5.919, 0.205, 10.487], [-0.162, 5.837, 10.547], [-1.197, 3.621, 10.66], [-3.249, 3.753, 11.712], [-0.668, 1.581, 11.895], [-6.869, 2.417, 11.866], [-5.401, 4.54, 12.079], [-7.544, -1.381, 12.212], [-1.706, 5.849, 12.188], [-3.939, -0.318, 12.189], [-8.818, 3.38, 12.449], [-8.247, 0.908, 12.869], [-4.672, 2.16, 12.73], [-1.113, 3.733, 13.072], [-5.886, 0.083, 14.096], [-2.601, 1.244, 14.045], [-9.019, -1.122, 14.536], [-3.507, 4.56, 14.355], [-6.706, 3.32, 14.454], [-0.25, 5.646, 14.729], [-4.563, 2.309, 15.461], [-1.58, 3.371, 15.598], [-7.779, 1.174, 15.611], [-0.94, 0.976, 16.236], [-3.869, -0.074, 16.128], [-7.013, -1.166, 16.172], [-1.9, 5.432, 17.46], [-5.015, 4.397, 17.302], [-8.25, 3.37, 17.362], [-9.14, -0.12, 17.58], [-2.826, 2.039, 17.534], [-5.937, 1.008, 17.438], [-0.719, 1.015, 18.75], [-3.969, -0.132, 18.78], [-6.964, -1.152, 18.73], [0.073, 5.292, 19.245], [-3.278, 4.104, 19.293], [-6.341, 3.07, 19.24], [-1.103, 3.104, 20.434], [-4.333, 1.948, 20.512], [-7.459, 0.873, 20.459], [-8.4, -2.501, 20.579], [-2.012, -0.342, 20.67], [-5.227, -1.489, 20.756], [0.197, 5.3, 21.806], [-3.097, 4.196, 21.836], [-6.448, 2.975, 21.841]]}}, {"contact_face": "(130)", "contact_strains_percent": [-4.7, -5.0], "area_angstrom2": 51.3, "formula": "Ni20Si56Zr22", "electron_barrier_eV": 0.48, "hole_barrier_eV": 0.64, "interface_energy_J_per_m2": -0.7, "rough_electron_barriers_at_the_semiconductors_upper_and_lower_faces_from_the_field_in_its_middle_eV": [0.4, 0.55], "depth_of_the_deepest_atom_whose_bonding_differs_from_the_bulks_angstrom": 4.0, "k_mesh": [4, 4, 1], "largest_force_eV_per_angstrom": 0.116, "relaxation_settled": true, "thickest_mixed_layer_angstrom": 2.7, "contact_atoms": 42, "contact_atoms_over_3.6_angstrom_from_the_semiconductors": 18, "structure_from_the_learned_potential": {"lattice_angstrom": [[7.693, 0.0, 0.0], [-3.846, 6.662, 0.0], [3.86, -0.373, 33.728]], "species": ["Ni", "Ni", "Zr", "Zr", "Zr", "Zr", "Ni", "Ni", "Si", "Si", "Ni", "Ni", "Si", "Si", "Zr", "Zr", "Si", "Si", "Zr", "Zr", "Si", "Si", "Si", "Si", "Si", "Si", "Si", "Si", "Si", "Si", "Si", "Si", "Si", "Si", "Si", "Si", "Si", "Si", "Si", "Si", "Si", "Si", "Si", "Si", "Si", "Si", "Si", "Si", "Si", "Si", "Si", "Si", "Si", "Si", "Si", "Si", "Si", "Si", "Si", "Si", "Si", "Si", "Si", "Si", "Si", "Si", "Zr", "Zr", "Ni", "Si", "Ni", "Si", "Si", "Si", "Ni", "Ni", "Zr", "Zr", "Zr", "Zr", "Ni", "Ni", "Ni", "Ni", "Zr", "Zr", "Zr", "Zr", "Ni", "Ni", "Ni", "Ni", "Zr", "Zr", "Zr", "Zr", "Ni", "Ni"], "cartesian_positions_angstrom": [[-1.923, 5.752, -14.102], [1.941, 5.734, -14.082], [5.787, 1.603, -13.724], [1.926, 1.612, -13.726], [-0.0, 4.121, -13.531], [3.869, 4.136, -13.486], [0.009, -0.16, -12.557], [3.853, -0.18, -12.566], [0.01, 2.012, -11.735], [3.856, 1.989, -11.737], [-1.917, 3.263, -11.161], [1.939, 3.268, -11.162], [0.008, 4.726, -10.874], [3.857, 4.741, -10.846], [5.774, 0.197, -10.617], [1.931, 0.199, -10.616], [1.931, 4.555, -9.076], [-1.914, 4.555, -9.076], [0.009, 2.516, -9.085], [3.855, 2.516, -9.086], [3.848, 0.007, -8.291], [0.0, 0.008, -8.29], [5.776, 1.309, -7.484], [1.931, 1.308, -7.484], [3.855, 4.545, -7.424], [0.009, 4.544, -7.423], [1.923, 1.11, -5.104], [0.0, 4.442, -5.104], [5.77, 1.11, -5.104], [3.846, 4.442, -5.104], [3.846, 2.221, -4.318], [1.923, 5.552, -4.318], [0.0, 2.221, -4.318], [-1.923, 5.552, -4.318], [3.846, 2.221, -1.963], [1.923, 5.552, -1.963], [0.0, 2.221, -1.963], [-1.923, 5.552, -1.963], [-1.923, 3.331, -1.178], [-3.846, 6.662, -1.178], [1.923, 3.331, -1.178], [0.0, 6.662, -1.178], [-1.923, 3.331, 1.178], [-3.846, 6.662, 1.178], [1.923, 3.331, 1.178], [0.0, 6.662, 1.178], [0.0, 4.442, 1.963], [1.923, 1.11, 1.963], [3.846, 4.442, 1.963], [5.77, 1.11, 1.963], [0.0, 4.442, 4.318], [1.923, 1.11, 4.318], [3.846, 4.442, 4.318], [5.77, 1.11, 4.318], [1.923, 5.552, 5.104], [3.846, 2.221, 5.104], [-1.923, 5.552, 5.104], [0.0, 2.221, 5.104], [3.873, 2.073, 7.451], [1.82, 5.634, 7.451], [-1.884, 5.578, 7.446], [0.02, 2.235, 7.512], [2.071, 3.398, 8.16], [3.74, 6.562, 8.321], [5.649, 3.334, 8.27], [4.902, 0.641, 9.204], [2.086, 0.907, 9.296], [-0.014, 4.712, 9.295], [3.953, 2.186, 10.758], [2.063, 3.466, 10.632], [0.064, 2.24, 10.835], [-1.932, 3.496, 10.725], [-3.851, 6.529, 10.838], [0.006, 6.601, 11.228], [-1.906, 5.582, 11.662], [1.942, 5.508, 11.664], [1.924, 1.422, 12.553], [5.826, 1.378, 12.509], [0.02, 3.996, 12.775], [3.893, 3.988, 12.787], [-3.817, 6.48, 13.209], [0.021, 6.424, 13.468], [1.966, 3.169, 14.582], [-1.914, 3.17, 14.565], [-1.999, 5.776, 14.951], [2.052, 5.762, 14.954], [3.883, 1.642, 15.387], [0.012, 1.717, 15.37], [0.019, 4.39, 15.68], [3.878, 4.217, 15.889], [1.926, 0.927, 17.023], [5.814, 0.908, 17.043], [-1.818, 3.568, 17.45], [1.868, 3.575, 17.446], [0.012, 6.152, 17.958], [3.88, 6.077, 17.958], [0.025, 1.986, 18.22], [3.869, 2.092, 18.119]]}, "structure_relaxed_in_r2scan": {"lattice_angstrom": [[7.693, 0.0, 0.0], [-3.846, 6.662, 0.0], [3.793, -0.434, 33.807]], "species": ["Ni", "Ni", "Zr", "Zr", "Zr", "Zr", "Ni", "Ni", "Si", "Si", "Ni", "Ni", "Si", "Si", "Zr", "Zr", "Si", "Si", "Zr", "Zr", "Si", "Si", "Si", "Si", "Si", "Si", "Si", "Si", "Si", "Si", "Si", "Si", "Si", "Si", "Si", "Si", "Si", "Si", "Si", "Si", "Si", "Si", "Si", "Si", "Si", "Si", "Si", "Si", "Si", "Si", "Si", "Si", "Si", "Si", "Si", "Si", "Si", "Si", "Si", "Si", "Si", "Si", "Si", "Si", "Si", "Si", "Zr", "Zr", "Ni", "Si", "Ni", "Si", "Si", "Si", "Ni", "Ni", "Zr", "Zr", "Zr", "Zr", "Ni", "Ni", "Ni", "Ni", "Zr", "Zr", "Zr", "Zr", "Ni", "Ni", "Ni", "Ni", "Zr", "Zr", "Zr", "Zr", "Ni", "Ni"], "cartesian_positions_angstrom": [[-1.929, 5.766, -14.185], [1.942, 5.757, -14.132], [5.823, 1.666, -13.77], [1.878, 1.663, -13.767], [-0.005, 4.207, -13.508], [3.855, 4.185, -13.517], [0.014, -0.065, -12.683], [3.835, -0.011, -12.776], [0.006, 2.042, -11.708], [3.853, 2.034, -11.724], [-1.928, 3.272, -11.154], [1.93, 3.28, -11.161], [0.024, 4.701, -10.861], [3.876, 4.722, -10.881], [5.771, 0.118, -10.738], [1.963, 0.127, -10.726], [1.926, 4.54, -9.116], [-1.927, 4.538, -9.114], [-0.018, 2.489, -9.054], [3.824, 2.49, -9.062], [3.854, -0.014, -8.336], [-0.016, -0.008, -8.33], [5.752, 1.332, -7.452], [1.915, 1.322, -7.458], [3.852, 4.53, -7.437], [-0.001, 4.522, -7.434], [1.923, 1.11, -5.104], [0.0, 4.442, -5.104], [5.77, 1.11, -5.104], [3.846, 4.442, -5.104], [3.846, 2.221, -4.318], [1.923, 5.552, -4.318], [0.0, 2.221, -4.318], [-1.923, 5.552, -4.318], [3.846, 2.221, -1.963], [1.923, 5.552, -1.963], [0.0, 2.221, -1.963], [-1.923, 5.552, -1.963], [-1.923, 3.331, -1.178], [-3.846, 6.662, -1.178], [1.923, 3.331, -1.178], [0.0, 6.662, -1.178], [-1.923, 3.331, 1.178], [-3.846, 6.662, 1.178], [1.923, 3.331, 1.178], [0.0, 6.662, 1.178], [0.0, 4.442, 1.963], [1.923, 1.11, 1.963], [3.846, 4.442, 1.963], [5.77, 1.11, 1.963], [0.0, 4.442, 4.318], [1.923, 1.11, 4.318], [3.846, 4.442, 4.318], [5.77, 1.11, 4.318], [1.923, 5.552, 5.104], [3.846, 2.221, 5.104], [-1.923, 5.552, 5.104], [0.0, 2.221, 5.104], [3.863, 2.047, 7.453], [1.766, 5.648, 7.462], [-1.833, 5.585, 7.422], [0.024, 2.226, 7.497], [2.067, 3.401, 8.089], [3.733, 6.544, 8.304], [5.634, 3.334, 8.217], [4.898, 0.702, 9.294], [2.086, 0.896, 9.297], [-0.016, 4.642, 9.314], [3.869, 2.118, 10.908], [2.018, 3.394, 10.602], [-0.001, 2.17, 10.875], [-2.014, 3.423, 10.673], [-3.89, 6.475, 10.825], [-0.065, 6.504, 11.219], [-1.976, 5.504, 11.642], [1.899, 5.453, 11.633], [1.908, 1.34, 12.563], [5.733, 1.312, 12.495], [-0.027, 3.922, 12.749], [3.822, 3.977, 12.769], [-3.876, 6.47, 13.216], [-0.021, 6.331, 13.482], [1.911, 3.105, 14.582], [-1.976, 3.137, 14.533], [-2.067, 5.754, 14.949], [2.004, 5.716, 14.96], [3.851, 1.574, 15.418], [-0.068, 1.69, 15.398], [-0.039, 4.35, 15.672], [3.828, 4.142, 15.896], [1.863, 0.923, 17.031], [5.753, 0.873, 17.095], [-1.888, 3.562, 17.486], [1.792, 3.574, 17.474], [-0.058, 6.116, 17.986], [3.837, 6.04, 18.009], [-0.038, 1.939, 18.287], [3.802, 2.082, 18.149]]}}, {"contact_face": "(010)", "contact_strains_percent": [1.9, -4.7], "area_angstrom2": 51.3, "formula": "Ni24Si60Zr24", "electron_barrier_eV": 0.22, "hole_barrier_eV": 0.9, "interface_energy_J_per_m2": -0.32, "rough_electron_barriers_at_the_semiconductors_upper_and_lower_faces_from_the_field_in_its_middle_eV": [0.37, 0.07], "k_mesh": [4, 4, 1], "largest_force_eV_per_angstrom": 0.088, "relaxation_settled": true, "thickest_mixed_layer_angstrom": 2.5, "contact_atoms": 48, "contact_atoms_over_3.6_angstrom_from_the_semiconductors": 24, "structure_from_the_learned_potential": {"lattice_angstrom": [[7.693, 0.0, 0.0], [-3.846, 6.662, 0.0], [-1.956, 0.952, 37.456]], "species": ["Zr", "Zr", "Zr", "Zr", "Ni", "Ni", "Ni", "Ni", "Ni", "Ni", "Ni", "Ni", "Zr", "Zr", "Zr", "Zr", "Si", "Si", "Si", "Si", "Zr", "Zr", "Si", "Si", "Si", "Si", "Si", "Si", "Si", "Si", "Si", "Si", "Si", "Si", "Si", "Si", "Si", "Si", "Si", "Si", "Si", "Si", "Si", "Si", "Si", "Si", "Si", "Si", "Si", "Si", "Si", "Si", "Si", "Si", "Si", "Si", "Si", "Si", "Si", "Si", "Si", "Si", "Si", "Si", "Si", "Si", "Si", "Si", "Si", "Si", "Zr", "Zr", "Si", "Si", "Si", "Si", "Ni", "Ni", "Ni", "Ni", "Si", "Si", "Si", "Si", "Ni", "Ni", "Ni", "Ni", "Zr", "Zr", "Zr", "Zr", "Zr", "Zr", "Zr", "Zr", "Ni", "Ni", "Ni", "Ni", "Ni", "Ni", "Ni", "Ni", "Zr", "Zr", "Zr", "Zr"], "cartesian_positions_angstrom": [[3.853, 2.629, -15.454], [0.008, 2.632, -15.452], [0.009, 5.976, -15.338], [3.856, 5.974, -15.336], [1.931, 4.198, -14.778], [-1.915, 4.197, -14.778], [5.777, 1.102, -14.728], [1.931, 1.1, -14.729], [0.007, 3.942, -13.236], [3.853, 3.94, -13.239], [0.008, 1.338, -13.152], [3.854, 1.338, -13.148], [-1.912, 6.008, -12.693], [1.928, 6.008, -12.693], [5.779, 2.634, -11.644], [1.931, 2.634, -11.643], [3.854, 4.679, -11.159], [0.008, 4.679, -11.152], [0.011, 0.582, -10.989], [3.857, 0.581, -10.981], [1.94, 5.66, -9.52], [-1.924, 5.661, -9.52], [5.776, 3.217, -8.572], [1.924, 3.217, -8.572], [0.008, 6.744, -8.063], [3.854, 6.736, -8.038], [0.007, 4.355, -7.52], [3.852, 4.348, -7.518], [1.933, 1.209, -7.421], [5.777, 1.209, -7.422], [1.923, 1.11, -5.104], [0.0, 4.442, -5.104], [5.77, 1.11, -5.104], [3.846, 4.442, -5.104], [3.846, 2.221, -4.318], [1.923, 5.552, -4.318], [0.0, 2.221, -4.318], [-1.923, 5.552, -4.318], [3.846, 2.221, -1.963], [1.923, 5.552, -1.963], [0.0, 2.221, -1.963], [-1.923, 5.552, -1.963], [-1.923, 3.331, -1.178], [-3.846, 6.662, -1.178], [1.923, 3.331, -1.178], [0.0, 6.662, -1.178], [-1.923, 3.331, 1.178], [-3.846, 6.662, 1.178], [1.923, 3.331, 1.178], [0.0, 6.662, 1.178], [0.0, 4.442, 1.963], [1.923, 1.11, 1.963], [3.846, 4.442, 1.963], [5.77, 1.11, 1.963], [0.0, 4.442, 4.318], [1.923, 1.11, 4.318], [3.846, 4.442, 4.318], [5.77, 1.11, 4.318], [1.923, 5.552, 5.104], [3.846, 2.221, 5.104], [-1.923, 5.552, 5.104], [0.0, 2.221, 5.104], [-1.936, 5.512, 7.456], [3.808, 2.318, 7.452], [0.025, 2.32, 7.454], [1.914, 5.633, 7.462], [0.014, 0.082, 8.255], [3.809, 0.08, 8.252], [1.918, 3.456, 8.292], [5.761, 3.299, 8.374], [-1.943, 5.316, 10.246], [1.897, 1.886, 10.476], [4.497, 0.219, 10.539], [7.009, 0.222, 10.541], [3.823, 3.635, 10.909], [-0.027, 3.631, 10.914], [3.973, 1.644, 12.278], [-0.174, 1.646, 12.287], [3.726, 5.56, 12.33], [0.072, 5.562, 12.327], [1.899, 4.011, 12.38], [5.743, 3.31, 12.375], [1.899, 0.172, 12.592], [5.746, 0.292, 12.773], [1.901, 2.117, 13.7], [-1.947, 5.018, 13.926], [5.741, 2.017, 14.21], [1.896, 5.307, 14.242], [0.038, 3.592, 14.696], [3.76, 3.596, 14.697], [3.679, 0.294, 14.804], [0.12, 0.295, 14.804], [5.744, 1.923, 16.965], [1.898, 1.937, 17.007], [-1.949, 5.24, 16.97], [1.898, 5.286, 16.989], [-0.019, 3.593, 17.511], [3.814, 3.592, 17.513], [3.815, 0.265, 17.6], [-0.02, 0.266, 17.599], [-1.95, 3.595, 19.192], [1.896, 3.588, 19.207], [1.897, 0.268, 19.306], [5.743, 0.268, 19.305], [-0.027, 5.254, 19.83], [3.823, 5.254, 19.831], [3.828, 1.932, 19.837], [-0.032, 1.931, 19.836]]}, "structure_relaxed_in_r2scan": {"lattice_angstrom": [[7.693, 0.0, 0.0], [-3.846, 6.662, 0.0], [-1.943, 0.945, 37.454]], "species": ["Zr", "Zr", "Zr", "Zr", "Ni", "Ni", "Ni", "Ni", "Ni", "Ni", "Ni", "Ni", "Zr", "Zr", "Zr", "Zr", "Si", "Si", "Si", "Si", "Zr", "Zr", "Si", "Si", "Si", "Si", "Si", "Si", "Si", "Si", "Si", "Si", "Si", "Si", "Si", "Si", "Si", "Si", "Si", "Si", "Si", "Si", "Si", "Si", "Si", "Si", "Si", "Si", "Si", "Si", "Si", "Si", "Si", "Si", "Si", "Si", "Si", "Si", "Si", "Si", "Si", "Si", "Si", "Si", "Si", "Si", "Si", "Si", "Si", "Si", "Zr", "Zr", "Si", "Si", "Si", "Si", "Ni", "Ni", "Ni", "Ni", "Si", "Si", "Si", "Si", "Ni", "Ni", "Ni", "Ni", "Zr", "Zr", "Zr", "Zr", "Zr", "Zr", "Zr", "Zr", "Ni", "Ni", "Ni", "Ni", "Ni", "Ni", "Ni", "Ni", "Zr", "Zr", "Zr", "Zr"], "cartesian_positions_angstrom": [[3.861, 2.632, -15.399], [0.001, 2.639, -15.398], [-0.003, 5.976, -15.291], [3.852, 5.973, -15.288], [1.942, 4.232, -14.785], [-1.905, 4.236, -14.775], [5.769, 1.048, -14.795], [1.922, 1.065, -14.792], [0.016, 3.97, -13.191], [3.859, 3.968, -13.192], [-0.004, 1.348, -13.124], [3.844, 1.346, -13.125], [-1.921, 6.044, -12.654], [1.926, 6.037, -12.654], [5.781, 2.647, -11.568], [1.935, 2.648, -11.563], [3.855, 4.699, -11.109], [0.007, 4.7, -11.109], [0.015, 0.597, -10.921], [3.863, 0.596, -10.92], [1.94, 5.646, -9.486], [-1.904, 5.65, -9.487], [5.766, 3.195, -8.553], [1.914, 3.195, -8.549], [0.026, 6.758, -8.09], [3.871, 6.746, -8.08], [-0.016, 4.363, -7.528], [3.83, 4.359, -7.528], [1.942, 1.213, -7.414], [5.791, 1.215, -7.413], [1.923, 1.11, -5.104], [0.0, 4.442, -5.104], [5.77, 1.11, -5.104], [3.846, 4.442, -5.104], [3.846, 2.221, -4.318], [1.923, 5.552, -4.318], [0.0, 2.221, -4.318], [-1.923, 5.552, -4.318], [3.846, 2.221, -1.963], [1.923, 5.552, -1.963], [0.0, 2.221, -1.963], [-1.923, 5.552, -1.963], [-1.923, 3.331, -1.178], [-3.846, 6.662, -1.178], [1.923, 3.331, -1.178], [0.0, 6.662, -1.178], [-1.923, 3.331, 1.178], [-3.846, 6.662, 1.178], [1.923, 3.331, 1.178], [0.0, 6.662, 1.178], [0.0, 4.442, 1.963], [1.923, 1.11, 1.963], [3.846, 4.442, 1.963], [5.77, 1.11, 1.963], [0.0, 4.442, 4.318], [1.923, 1.11, 4.318], [3.846, 4.442, 4.318], [5.77, 1.11, 4.318], [1.923, 5.552, 5.104], [3.846, 2.221, 5.104], [-1.923, 5.552, 5.104], [0.0, 2.221, 5.104], [-1.942, 5.475, 7.449], [3.803, 2.3, 7.467], [0.02, 2.326, 7.454], [1.918, 5.638, 7.457], [0.019, 0.089, 8.252], [3.797, 0.059, 8.263], [1.91, 3.467, 8.302], [5.751, 3.284, 8.404], [-1.939, 5.34, 10.273], [1.942, 1.901, 10.481], [4.513, 0.224, 10.551], [7.011, 0.216, 10.552], [3.855, 3.634, 10.921], [-0.025, 3.621, 10.881], [4.013, 1.644, 12.28], [-0.181, 1.635, 12.28], [3.721, 5.557, 12.329], [0.086, 5.567, 12.326], [1.898, 3.998, 12.325], [5.778, 3.309, 12.362], [1.896, 0.198, 12.565], [5.756, 0.272, 12.812], [1.911, 2.14, 13.705], [-1.937, 5.042, 13.925], [5.76, 2.026, 14.214], [1.904, 5.209, 14.214], [0.016, 3.588, 14.67], [3.807, 3.587, 14.661], [3.684, 0.278, 14.781], [0.121, 0.28, 14.785], [5.754, 1.936, 16.967], [1.909, 1.927, 17.032], [-1.942, 5.264, 16.997], [1.899, 5.27, 16.995], [-0.014, 3.598, 17.519], [3.824, 3.604, 17.519], [3.827, 0.266, 17.585], [-0.024, 0.261, 17.583], [-1.938, 3.609, 19.21], [1.905, 3.583, 19.221], [1.903, 0.268, 19.299], [5.751, 0.258, 19.301], [-0.013, 5.263, 19.838], [3.825, 5.259, 19.83], [3.84, 1.924, 19.823], [-0.036, 1.922, 19.826]]}}], "notes_on_the_results": {"notes": ["at electron barriers under 0.11 eV the Fermi level is inside r²SCAN's own conduction band, whose electrons may hold the barrier up", "in all of its cells the two crystals have mixed, so the interface isn't abrupt: the barrier there is that of the mixed layer found, and not of the contact's own crystal and face, and the interface energy includes the heat of that reaction, as far as this thin cell and short search let it go", "the search could add or remove atoms at the chemical potentials given, as if from a reservoir, and the interface energy includes what that gained; had the two crystals been their only source, with pure elements left over, the same cells would give −0.50 J/m², or less if those elements reacted in turn"]}, "run_times": ["structure search with the learned potential PET-MAD, 8 runs (98 to 136 atoms): 414 to 671 s each on 16 vCPUs (AMD EPYC, Intel Xeon).", "r²SCAN relaxation in our DFT code, 4 runs (98 to 132 atoms): 90 to 145 s each on 16 vCPUs (AMD EPYC).", "r²SCAN single point in our DFT code (102 atoms): 203 s on 16 vCPUs (AMD EPYC).", "r²SCAN single point in our DFT code, 3 runs (98 to 132 atoms): 61 to 175 s each on 16 vCPUs (AMD EPYC, Intel Xeon)."]}